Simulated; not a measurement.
{"formula": "ZnTa2O6", "space_group": "P4_2/mnm", "property": "core-level shift in X-ray photoemission", "of": {"line": "Zn 2p", "reference": "zinc, in space group 194"}, "method": {"name": "r²SCAN without spin–orbit coupling, with a core electron taken out of one atom in a supercell of 72 atoms, and the valence electrons relaxed (ΔSCF). Our own script subtracts the reference crystal's result", "program": "VASP 6.6.1, with our DFT code and pydefect 0.10.1 for a charged supercell's images", "known_error": "In our tests on 16 lines of oxides with a gap, 11 shifts were 0.4 to 1.5 eV above the measured ones, by 1.1 on average, and the others, which were Ti's and those of the narrow-gap Bi₂O₂Se, were up to 0.8 below them."}, "notes": ["The hole leaves the supercell charged. The screening part includes a correction of +0.43 eV for its periodic images, with the electrons' permittivity of 5.0 to 5.3 that our DFT code gives in r²SCAN.", "Counted from the valence band's top, as the known error's measurements of such crystals are too, a shift tells as much of that top as of the atom's charge. Counted from the Fermi level, as most spectra are, the line would lie higher by up to that top's real distance from the conduction band. The top is r²SCAN's, whose error differs between kinds of state, so a small shift between two crystals with unlike tops may be the functional's.", "A positive shift is a higher binding energy than the reference's. The initial-state part is from the level's depth in the ground state, and the screening part is positive where the hole is screened less well than in the reference. Satellites, vibrations and surfaces are left out.", "The level's depth is from the crystal's own cell, and the screening part from two runs of the supercell with the same settings, with the hole and without. There the hole's atom is a species of its own, and the others may have softer PAW files.", "The reference was calculated at its measured structure.", "The remaining notes are on the crystal's structure and ground state.", "In a wide-gap oxide of Ti, V, Nb, Ta, Mo or W, the gap in r²SCAN is typically 0 to 15% below the measured edge of absorption, by our tests."], "structure": {"cell": {"a": 4.739, "c": 9.189}, "sites": [["Zn", "2a", 0, 0, 0], ["Ta", "4e", 0, 0, 0.332], ["O", "4f", 0.3109, 0.3109, 0], ["O", "8j", 0.2957, 0.2957, 0.323]], "relaxed_in": "r²SCAN", "starting_structure": "a calculated one from the Materials Cloud three-dimensional crystals database, as copied in the data set Massive Atomic Diversity"}, "values": {"binding_energy_from_the_valence_band_top_eV": 1019.5, "binding_energy_shift_eV": -2.3, "initial_state_part_eV": -4.36, "screening_part_eV": 2.06, "counted_from": "the valence band's top", "reference_counted_from": "the Fermi level"}, "ground_state": {"method": "r²SCAN", "program": "our DFT code", "energy_above_hull_meV_per_atom": 7, "magnetic_order": "none"}, "notes_on_the_results": {"notes": ["The remaining notes are on the crystal's structure and ground state.", "The crystal lies 7 meV per atom above another structure of this formula, a measured one (COD 2002311) in space group Pbcn."]}, "run_times": {"this_property": ["Our DFT code, r²SCAN DFPT permittivity and Born charges with their ground state (18 atoms, 75 k-points, 144-point k-mesh for the field's response in a reduced basis): 33 s on 16 vCPUs (AMD EPYC).", "pydefect, image-charge correction: 2 s on 4 vCPUs (Intel Xeon).", "Its runs, timed or not, include those on its reference."]}}